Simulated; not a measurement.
{"material": "monolayer ZrS₂ on Tl(10-10)", "family": "contacts to monolayer semiconductors", "design": {"channel": "ZrS2", "contact": "Tl", "face": "(10-10)"}, "system": "monolayer ZrS₂ on Tl(10-10)", "channel": "ZrS₂", "contact": "Tl", "contact_structure": "hcp", "contact_face": "(10-10)", "method": "One unstrained sheet on a slab of the contact, relaxed in r²SCAN+rVV10 by our DFT code, with 0.1 eV of Gaussian smearing, from a structure that the learned potential PET-MAD had chosen and relaxed. The free sheet's HSE06 band edges, with spin–orbit shifts from r²SCAN in VASP, are placed by the electrostatic potential at the sheet's innermost atoms. The values are the cells' weighted mean.", "check_against_measurements": {"summary": "Against published spectra of 18 monolayers on clean conductors (such as those of Bruix et al.), hole barriers were 0.20 eV off (root mean square, and 0.64 at worst), and the change from one channel to another 0.13 eV off, while three monolayer transistors' electron barriers (Xing et al. and Liu et al.) were 0.16 to 0.63 eV under the calculated ones. The change from one contact to another is much less sure: in those spectra it was 0.23 eV off, no better than predicting no change (0.20), and in devices, mostly of thicker flakes that were calculated as one sheet, it was 0.34 eV off against 0.42, a gain that rests on one laboratory's series, with only 5 of 14 large calculated changes measured at half their size or more. One more measured contact gave no result, as its relaxation didn't settle. A later comparison, with one spectrum each of MoSSe, WSSe, PtTe₂, phosphorene, arsenene and PbI₂ (such as that of Sakano et al.), was worse: their hole barriers were 0.38 eV off (0.73 for phosphorene), and a change of channel 0.41 eV, against 0.73 for predicting none. Beyond those, only the dichalcogenides of Mo and W, PtSe₂, InSe and GaSe were compared. The other properties, the metallic compounds and most of the other contacts weren't.", "properties": {"electron barrier": {"bar": "missed, with an error of 0.23 eV in a change of contact in spectra, against 0.20 for predicting no change, though it met the bar in devices and, over all the spectra, for a change of channel", "least_change_taken_as_resolved": "0.45 eV"}, "hole barrier": {"bar": "missed, with an error of 0.23 eV in a change of contact in spectra, against 0.20 for predicting no change, though it met the bar in devices and, over all the spectra, for a change of channel", "least_change_taken_as_resolved": "0.45 eV"}}, "failed": {"a barrier's change between two contacts, against spectra": "an error in a change of 0.23 eV, against a bar of 0.40 and 0.20 for predicting no change, though it beat that against devices"}}, "limits": "This is an ideal, clean and static contact to an undoped sheet, unlike a metal that is evaporated straight onto one. The free sheet's edges are moved rigidly, which leaves out the contact's screening of the gap and the mixing of their states. Barriers read from transistors can be far lower. Only pure Fe, Co and Ni have spin, and no charge density wave is looked for, though a contact's free top layer can relax into one. The sheet can shift one thin slab's work function by up to about 0.3 eV.", "caution": "Some of these results are doubtful; see the notes after them.", "definitions": "The electron barrier is the sheet's conduction edge less the Fermi level, and the hole barrier the Fermi level less its valence edge. The spacing is between the two facing planes of atoms. The work of separation parts the two without letting either relax.", "free_sheet": {"structure": "1T", "lattice_A": [3.678, 3.678], "ionisation_energy_eV": 7.059, "electron_affinity_eV": 5.073}, "values": {"electron_barrier_eV": 0.276, "hole_barrier_eV": 1.71, "work_function_of_slab_underside_eV": 3.689, "vacuum_level_change_on_adding_sheet_eV": 1.557, "rigid_work_of_separation_J_per_m2": 0.572, "spacing_between_outer_planes_A": 2.71}, "cells": [{"contact_thickness": "6 planes", "contact_strains": [0.0242, -0.0293], "area_A2": 152.31, "weight": 0.5, "values": {"electron_barrier_eV": 0.278, "hole_barrier_eV": 1.709, "work_function_of_slab_underside_eV": 3.727, "vacuum_level_change_on_adding_sheet_eV": 1.517, "rigid_work_of_separation_J_per_m2": 0.575, "spacing_between_outer_planes_A": 2.719}, "largest_force_eV_per_A": 0.02, "structure_from_learned_potential": {"cell_A": [[-0.0, 6.371, 0.0], [-23.908, -3.185, 0.0], [0.0, 0.0, 26.424]], "symbols": ["Zr", "S", "S", "Zr", "S", "S", "Zr", "S", "S", "Zr", "S", "S", "Zr", "S", "S", "Zr", "S", "S", "Zr", "S", "S", "Zr", "S", "S", "Zr", "S", "S", "Zr", "S", "S", "Zr", "S", "S", "Zr", "S", "S", "Zr", "S", "S", "Tl", "Tl", "Tl", "Tl", "Tl", "Tl", "Tl", "Tl", "Tl", "Tl", "Tl", "Tl", "Tl", "Tl", "Tl", "Tl", "Tl", "Tl", "Tl", "Tl", "Tl", "Tl", "Tl", "Tl", "Tl", "Tl", "Tl", "Tl", "Tl", "Tl", "Tl", "Tl", "Tl", "Tl", "Tl", "Tl", "Tl", "Tl", "Tl", "Tl", "Tl", "Tl", "Tl", "Tl", "Tl", "Tl", "Tl", "Tl"], "positions_A": [[-32.167, 0.575, 17.888], [-32.181, 2.687, 19.326], [-30.307, 1.628, 16.423], [-28.5, 0.569, 17.961], [-28.511, 2.697, 19.376], [-26.632, 1.635, 16.508], [-30.326, 3.746, 17.92], [-30.357, 5.874, 19.348], [-28.465, 4.819, 16.463], [-24.804, 0.564, 17.988], [-24.825, 2.692, 19.418], [-22.974, 1.631, 16.503], [-26.647, 3.764, 17.975], [-26.666, 5.882, 19.4], [-24.802, 4.817, 16.498], [-21.136, 0.578, 17.99], [-21.12, 2.695, 19.416], [-19.321, 1.628, 16.477], [-22.979, 3.75, 18.012], [-22.972, 5.882, 19.424], [-21.151, 4.812, 16.522], [-17.463, 0.558, 17.945], [-17.437, 2.686, 19.369], [-15.641, 1.621, 16.434], [-19.285, 3.752, 17.962], [-19.28, 5.876, 19.393], [-17.48, 4.81, 16.442], [-13.776, 0.565, 17.888], [-13.774, 2.685, 19.324], [-11.943, 1.626, 16.4], [-15.626, 3.756, 17.918], [-15.602, 5.874, 19.342], [-13.792, 4.806, 16.408], [-10.112, 0.567, 17.9], [-10.102, 2.693, 19.317], [-8.246, 1.628, 16.418], [-11.944, 3.745, 17.897], [-11.942, 5.873, 19.321], [-10.1, 4.819, 16.4], [-2.993, 4.339, 13.61], [-0.036, -0.002, 13.826], [-6.016, 2.452, 13.794], [-8.967, 0.336, 13.701], [-14.936, 2.836, 13.698], [-11.963, -1.582, 13.726], [-17.937, 0.742, 13.784], [-20.924, -1.173, 13.611], [-23.913, -0.01, 13.032], [-20.94, 2.016, 13.04], [-3.029, 1.159, 13.02], [-5.975, 5.622, 13.063], [-11.95, 1.597, 13.145], [-8.997, 3.529, 12.948], [-14.948, -0.35, 12.959], [-17.938, 3.929, 13.08], [-1.494, 5.375, 10.631], [-22.414, -2.19, 10.631], [-4.483, 3.384, 10.631], [-7.471, 1.394, 10.631], [-13.448, 3.783, 10.631], [-10.46, -0.597, 10.631], [-16.437, 1.792, 10.631], [-19.425, -0.199, 10.631], [-22.414, 0.995, 10.043], [-19.425, 2.986, 10.043], [-1.494, 2.19, 10.043], [-4.483, 0.199, 10.043], [-10.46, 2.588, 10.043], [-7.471, 4.579, 10.043], [-13.448, 0.597, 10.043], [-16.437, -1.394, 10.043], [-23.908, -3.185, 7.704], [-20.919, -1.194, 7.704], [-2.988, 4.38, 7.704], [-5.977, 2.389, 7.704], [-11.954, -1.593, 7.704], [-8.965, 0.398, 7.704], [-14.942, 2.787, 7.704], [-17.931, 0.796, 7.704], [-20.919, 1.991, 7.0], [-17.931, 3.982, 7.0], [-23.908, 0.0, 7.0], [-2.988, 1.194, 7.0], [-8.965, 3.584, 7.0], [-5.977, 5.574, 7.0], [-11.954, 1.593, 7.0], [-14.942, -0.398, 7.0]]}, "structure_after_dft": {"cell_A": [[-0.0, 6.371, 0.0], [-23.908, -3.185, 0.0], [0.0, 0.0, 26.424]], "symbols": ["Zr", "S", "S", "Zr", "S", "S", "Zr", "S", "S", "Zr", "S", "S", "Zr", "S", "S", "Zr", "S", "S", "Zr", "S", "S", "Zr", "S", "S", "Zr", "S", "S", "Zr", "S", "S", "Zr", "S", "S", "Zr", "S", "S", "Zr", "S", "S", "Tl", "Tl", "Tl", "Tl", "Tl", "Tl", "Tl", "Tl", "Tl", "Tl", "Tl", "Tl", "Tl", "Tl", "Tl", "Tl", "Tl", "Tl", "Tl", "Tl", "Tl", "Tl", "Tl", "Tl", "Tl", "Tl", "Tl", "Tl", "Tl", "Tl", "Tl", "Tl", "Tl", "Tl", "Tl", "Tl", "Tl", "Tl", "Tl", "Tl", "Tl", "Tl", "Tl", "Tl", "Tl", "Tl", "Tl", "Tl"], "positions_A": [[-32.167, 0.588, 17.867], [-32.189, 2.698, 19.31], [-30.301, 1.634, 16.411], [-28.494, 0.576, 17.956], [-28.506, 2.706, 19.362], [-26.639, 1.633, 16.476], [-30.328, 3.758, 17.916], [-30.359, 5.887, 19.338], [-28.476, 4.832, 16.446], [-24.801, 0.565, 17.96], [-24.823, 2.69, 19.396], [-22.982, 1.63, 16.466], [-26.641, 3.767, 17.949], [-26.661, 5.879, 19.383], [-24.807, 4.81, 16.466], [-21.13, 0.566, 17.95], [-21.118, 2.686, 19.376], [-19.324, 1.621, 16.427], [-22.974, 3.746, 17.982], [-22.971, 5.878, 19.393], [-21.157, 4.807, 16.47], [-17.466, 0.555, 17.905], [-17.437, 2.687, 19.329], [-15.641, 1.622, 16.38], [-19.287, 3.745, 17.915], [-19.277, 5.868, 19.358], [-17.481, 4.811, 16.394], [-13.78, 0.567, 17.842], [-13.773, 2.688, 19.283], [-11.935, 1.634, 16.354], [-15.63, 3.752, 17.869], [-15.599, 5.872, 19.296], [-13.785, 4.809, 16.354], [-10.113, 0.579, 17.868], [-10.106, 2.704, 19.284], [-8.228, 1.636, 16.39], [-11.95, 3.75, 17.856], [-11.943, 5.882, 19.283], [-10.09, 4.833, 16.365], [-2.977, 4.322, 13.577], [0.007, 0.026, 13.822], [-6.004, 2.488, 13.768], [-8.969, 0.292, 13.682], [-14.968, 2.876, 13.654], [-11.966, -1.622, 13.704], [-17.912, 0.696, 13.798], [-20.918, -1.144, 13.569], [-23.892, 0.022, 13.017], [-20.911, 2.028, 13.04], [-3.006, 1.148, 13.03], [-5.944, 5.661, 13.022], [-11.977, 1.563, 13.057], [-9.007, 3.486, 12.966], [-14.931, -0.326, 12.981], [-17.975, 3.888, 13.027], [-1.494, 5.375, 10.703], [-22.414, -2.19, 10.703], [-4.483, 3.384, 10.703], [-7.471, 1.394, 10.703], [-13.448, 3.783, 10.703], [-10.46, -0.597, 10.703], [-16.437, 1.792, 10.703], [-19.425, -0.199, 10.703], [-22.414, 0.995, 10.018], [-19.425, 2.986, 10.018], [-1.494, 2.19, 10.018], [-4.483, 0.199, 10.018], [-10.46, 2.588, 10.018], [-7.471, 4.579, 10.018], [-13.448, 0.597, 10.018], [-16.437, -1.394, 10.018], [-23.908, -3.185, 7.767], [-20.919, -1.194, 7.767], [-2.988, 4.38, 7.767], [-5.977, 2.389, 7.767], [-11.954, -1.593, 7.767], [-8.965, 0.398, 7.767], [-14.942, 2.787, 7.767], [-17.931, 0.796, 7.767], [-20.919, 1.991, 7.095], [-17.931, 3.982, 7.095], [-23.908, 0.0, 7.095], [-2.988, 1.194, 7.095], [-8.965, 3.584, 7.095], [-5.977, 5.574, 7.095], [-11.954, 1.593, 7.095], [-14.942, -0.398, 7.095]]}}, {"contact_thickness": "8 planes", "contact_strains": [0.0242, -0.0293], "area_A2": 152.31, "weight": 0.5, "values": {"electron_barrier_eV": 0.275, "hole_barrier_eV": 1.711, "work_function_of_slab_underside_eV": 3.652, "vacuum_level_change_on_adding_sheet_eV": 1.596, "rigid_work_of_separation_J_per_m2": 0.568, "spacing_between_outer_planes_A": 2.701}, "largest_force_eV_per_A": 0.025, "structure_from_learned_potential": {"cell_A": [[-0.0, 6.371, 0.0], [-23.908, -3.185, 0.0], [0.0, 0.0, 29.595]], "symbols": ["Zr", "S", "S", "Zr", "S", "S", "Zr", "S", "S", "Zr", "S", "S", "Zr", "S", "S", "Zr", "S", "S", "Zr", "S", "S", "Zr", "S", "S", "Zr", "S", "S", "Zr", "S", "S", "Zr", "S", "S", "Zr", "S", "S", "Zr", "S", "S", "Tl", "Tl", "Tl", "Tl", "Tl", "Tl", "Tl", "Tl", "Tl", "Tl", "Tl", "Tl", "Tl", "Tl", "Tl", "Tl", "Tl", "Tl", "Tl", "Tl", "Tl", "Tl", "Tl", "Tl", "Tl", "Tl", "Tl", "Tl", "Tl", "Tl", "Tl", "Tl", "Tl", "Tl", "Tl", "Tl", "Tl", "Tl", "Tl", "Tl", "Tl", "Tl", "Tl", "Tl", "Tl", "Tl", "Tl", "Tl", "Tl", "Tl", "Tl", "Tl", "Tl", "Tl", "Tl", "Tl", "Tl", "Tl", "Tl", "Tl", "Tl", "Tl", "Tl", "Tl"], "positions_A": [[-32.172, 0.582, 21.048], [-32.188, 2.691, 22.486], [-30.309, 1.634, 19.582], [-28.507, 0.573, 21.129], [-28.52, 2.702, 22.542], [-26.638, 1.638, 19.68], [-30.33, 3.75, 21.082], [-30.367, 5.878, 22.51], [-28.467, 4.824, 19.63], [-24.808, 0.566, 21.158], [-24.832, 2.694, 22.588], [-22.981, 1.632, 19.671], [-26.653, 3.77, 21.146], [-26.674, 5.887, 22.57], [-24.809, 4.822, 19.666], [-21.144, 0.58, 21.161], [-21.127, 2.699, 22.585], [-19.334, 1.632, 19.643], [-22.987, 3.751, 21.18], [-22.978, 5.883, 22.595], [-21.158, 4.814, 19.693], [-17.472, 0.557, 21.103], [-17.439, 2.684, 22.532], [-15.648, 1.622, 19.596], [-19.291, 3.752, 21.132], [-19.283, 5.879, 22.558], [-17.49, 4.806, 19.6], [-13.783, 0.568, 21.048], [-13.779, 2.688, 22.483], [-11.95, 1.628, 19.555], [-15.634, 3.758, 21.079], [-15.609, 5.877, 22.501], [-13.8, 4.809, 19.568], [-10.117, 0.571, 21.06], [-10.108, 2.697, 22.475], [-8.251, 1.633, 19.582], [-11.95, 3.746, 21.055], [-11.948, 5.875, 22.48], [-10.105, 4.822, 19.56], [-2.987, 4.345, 16.787], [-0.035, 0.004, 16.983], [-6.021, 2.435, 16.96], [-8.961, 0.333, 16.88], [-14.935, 2.844, 16.877], [-11.964, -1.572, 16.905], [-17.931, 0.772, 16.948], [-20.924, -1.175, 16.785], [-23.91, -0.005, 16.222], [-20.931, 2.014, 16.234], [-3.036, 1.167, 16.205], [-5.971, 5.599, 16.253], [-11.948, 1.605, 16.34], [-9.008, 3.527, 16.119], [-14.94, -0.343, 16.134], [-17.933, 3.964, 16.276], [-1.494, 5.375, 13.84], [-22.414, -2.19, 13.84], [-4.483, 3.384, 13.84], [-7.471, 1.394, 13.84], [-13.448, 3.783, 13.84], [-10.46, -0.597, 13.84], [-16.437, 1.792, 13.84], [-19.425, -0.199, 13.84], [-22.414, 0.995, 13.124], [-19.425, 2.986, 13.124], [-1.494, 2.19, 13.124], [-4.483, 0.199, 13.124], [-10.46, 2.588, 13.124], [-7.471, 4.579, 13.124], [-13.448, 0.597, 13.124], [-16.437, -1.394, 13.124], [-23.908, -3.185, 10.874], [-20.919, -1.194, 10.874], [-2.988, 4.38, 10.874], [-5.977, 2.389, 10.874], [-11.954, -1.593, 10.874], [-8.965, 0.398, 10.874], [-14.942, 2.787, 10.874], [-17.931, 0.796, 10.874], [-20.919, 1.991, 10.082], [-17.931, 3.982, 10.082], [-23.908, 0.0, 10.082], [-2.988, 1.194, 10.082], [-8.965, 3.584, 10.082], [-5.977, 5.574, 10.082], [-11.954, 1.593, 10.082], [-14.942, -0.398, 10.082], [-22.414, -2.19, 7.865], [-19.425, -0.199, 7.865], [-1.494, 5.375, 7.865], [-4.483, 3.384, 7.865], [-10.46, -0.597, 7.865], [-7.471, 1.394, 7.865], [-13.448, 3.783, 7.865], [-16.437, 1.792, 7.865], [-19.425, 2.986, 7.0], [-16.437, -1.394, 7.0], [-22.414, 0.995, 7.0], [-1.494, 2.19, 7.0], [-7.471, 4.579, 7.0], [-4.483, 0.199, 7.0], [-10.46, 2.588, 7.0], [-13.448, 0.597, 7.0]]}, "structure_after_dft": {"cell_A": [[-0.0, 6.371, 0.0], [-23.908, -3.185, 0.0], [0.0, 0.0, 29.595]], "symbols": ["Zr", "S", "S", "Zr", "S", "S", "Zr", "S", "S", "Zr", "S", "S", "Zr", "S", "S", "Zr", "S", "S", "Zr", "S", "S", "Zr", "S", "S", "Zr", "S", "S", "Zr", "S", "S", "Zr", "S", "S", "Zr", "S", "S", "Zr", "S", "S", "Tl", "Tl", "Tl", "Tl", "Tl", "Tl", "Tl", "Tl", "Tl", "Tl", "Tl", "Tl", "Tl", "Tl", "Tl", "Tl", "Tl", "Tl", "Tl", "Tl", "Tl", "Tl", "Tl", "Tl", "Tl", "Tl", "Tl", "Tl", "Tl", "Tl", "Tl", "Tl", "Tl", "Tl", "Tl", "Tl", "Tl", "Tl", "Tl", "Tl", "Tl", "Tl", "Tl", "Tl", "Tl", "Tl", "Tl", "Tl", "Tl", "Tl", "Tl", "Tl", "Tl", "Tl", "Tl", "Tl", "Tl", "Tl", "Tl", "Tl", "Tl", "Tl", "Tl", "Tl"], "positions_A": [[-32.173, 0.591, 21.041], [-32.196, 2.701, 22.484], [-30.3, 1.641, 19.582], [-28.503, 0.58, 21.142], [-28.517, 2.71, 22.55], [-26.638, 1.642, 19.679], [-30.335, 3.761, 21.094], [-30.368, 5.89, 22.52], [-28.473, 4.838, 19.632], [-24.808, 0.569, 21.158], [-24.831, 2.692, 22.598], [-22.987, 1.634, 19.665], [-26.649, 3.772, 21.146], [-26.67, 5.884, 22.578], [-24.809, 4.815, 19.662], [-21.137, 0.57, 21.149], [-21.117, 2.687, 22.576], [-19.334, 1.622, 19.617], [-22.983, 3.747, 21.187], [-22.975, 5.883, 22.594], [-21.167, 4.808, 19.679], [-17.47, 0.552, 21.091], [-17.438, 2.685, 22.511], [-15.65, 1.619, 19.563], [-19.292, 3.745, 21.103], [-19.278, 5.865, 22.548], [-17.49, 4.81, 19.569], [-13.786, 0.568, 21.011], [-13.773, 2.686, 22.454], [-11.94, 1.634, 19.509], [-15.636, 3.752, 21.047], [-15.597, 5.87, 22.477], [-13.795, 4.81, 19.526], [-10.12, 0.58, 21.037], [-10.114, 2.705, 22.454], [-8.229, 1.643, 19.568], [-11.955, 3.749, 21.022], [-11.948, 5.879, 22.45], [-10.089, 4.835, 19.536], [-2.985, 4.326, 16.796], [0.01, 0.02, 17.006], [-6.002, 2.448, 16.954], [-8.984, 0.328, 16.877], [-14.964, 2.864, 16.864], [-11.959, -1.619, 16.913], [-17.906, 0.74, 16.983], [-20.921, -1.156, 16.796], [-23.897, 0.019, 16.103], [-20.902, 2.015, 16.114], [-3.007, 1.151, 16.124], [-5.965, 5.619, 16.133], [-11.984, 1.571, 16.172], [-8.996, 3.522, 16.066], [-14.922, -0.344, 16.071], [-17.964, 3.938, 16.135], [-1.494, 5.375, 13.897], [-22.414, -2.19, 13.897], [-4.483, 3.384, 13.897], [-7.471, 1.394, 13.897], [-13.448, 3.783, 13.897], [-10.46, -0.597, 13.897], [-16.437, 1.792, 13.897], [-19.425, -0.199, 13.897], [-22.414, 0.995, 13.046], [-19.425, 2.986, 13.046], [-1.494, 2.19, 13.046], [-4.483, 0.199, 13.046], [-10.46, 2.588, 13.046], [-7.471, 4.579, 13.046], [-13.448, 0.597, 13.046], [-16.437, -1.394, 13.046], [-23.908, -3.185, 10.924], [-20.919, -1.194, 10.924], [-2.988, 4.38, 10.924], [-5.977, 2.389, 10.924], [-11.954, -1.593, 10.924], [-8.965, 0.398, 10.924], [-14.942, 2.787, 10.924], [-17.931, 0.796, 10.924], [-20.919, 1.991, 10.056], [-17.931, 3.982, 10.056], [-23.908, 0.0, 10.056], [-2.988, 1.194, 10.056], [-8.965, 3.584, 10.056], [-5.977, 5.574, 10.056], [-11.954, 1.593, 10.056], [-14.942, -0.398, 10.056], [-22.414, -2.19, 7.956], [-19.425, -0.199, 7.956], [-1.494, 5.375, 7.956], [-4.483, 3.384, 7.956], [-10.46, -0.597, 7.956], [-7.471, 1.394, 7.956], [-13.448, 3.783, 7.956], [-16.437, 1.792, 7.956], [-19.425, 2.986, 7.069], [-16.437, -1.394, 7.069], [-22.414, 0.995, 7.069], [-1.494, 2.19, 7.069], [-7.471, 4.579, 7.069], [-4.483, 0.199, 7.069], [-10.46, 2.588, 7.069], [-13.448, 0.597, 7.069]]}}], "notes_on_the_results": {"known_limit": "For monolayer ZrS₂ on Tl(10-10), the barriers depend on where in the sheet its HSE06 edges are lined up. If r²SCAN+rVV10's potential is read at the face that is away from the contact, in place of the innermost atoms, the electron barrier is about 0.13 eV lower, and the hole barrier as much higher, which is 6% of the sheet's gap. Which reading is the better is untested here, so that is an uncertainty, and not a correction. Both come from the same runs of our DFT code, and differ because the contact doesn't shift the potential evenly through the sheet.", "notes": ["in the slab's own method the sheet's conduction edge lies at +0.08 eV from the Fermi level, so with 0.1 eV of smearing electrons enter that band and hold the Fermi level there; the electron barrier uses HSE06's edge with its spin–orbit shift, which lies at +0.19 eV from that one"]}, "run_times": ["starting structure from the learned potential PET-MAD, 2 runs (87 to 103 atoms): 23 to 56 s each on 16 vCPUs (AMD EPYC, Intel Xeon).", "r²SCAN+rVV10 relaxation in our DFT code (87 atoms): 605 s on 16 vCPUs (AMD EPYC).", "r²SCAN+rVV10 single point in our DFT code, 2 runs (87 to 103 atoms): 140 to 143 s each on 60 vCPUs (AMD EPYC, Intel Xeon).", "r²SCAN+rVV10 single points on the whole and its two parts in our DFT code (87 atoms): 422 s on 16 vCPUs (AMD EPYC).", "r²SCAN+rVV10 relaxation in our DFT code (103 atoms): 250 s on 60 vCPUs (AMD EPYC).", "r²SCAN+rVV10 single points on the whole and its two parts in our DFT code (103 atoms): 223 s on 60 vCPUs (Intel Xeon)."]}